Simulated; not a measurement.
{"formula": "YSn2", "space_group": "Cmcm", "property": "plasma frequency and Fermi velocity", "method": {"name": "r²SCAN", "program": "The DFT code and BoltzTraP2 26.3.1", "known_error": "In our tests on 28 metals, its plasma frequencies missed the measured ones by 13% in the median and were mostly too high, most of all in the magnets Fe and FeSn, at 1.7 and 2.6 times the measured."}, "notes": ["BoltzTraP2 interpolated the bands from 572 irreducible k-points. The sums over the Fermi surface are at 300 K, without spin–orbit coupling. The plasma frequency is Drude's, unscreened. All electrons are taken to have one mean free path λ, which isn't calculated. Correlations that make electrons heavier are left out."], "values": {"plasma_frequency_eV": 5.04, "rms_fermi_velocity_1e5_m_per_s": 8.13, "resistivity_times_mean_free_path_1e-16_ohm_m2": 16.6, "lowest_plasma_frequency_eV": 4.15, "highest_plasma_frequency_eV": 5.97, "resistivity_times_mean_free_path_along_best_axis_1e-16_ohm_m2": 12.4, "resistivity_times_mean_free_path_along_worst_axis_1e-16_ohm_m2": 21.9}, "structure": {"cell": {"a": 4.395, "b": 16.659, "c": 4.323}, "sites": [["Y", "4c", 0, 0.1009, 0.25], ["Sn", "4c", 0, 0.4395, 0.25], ["Sn", "4c", 0, 0.7486, 0.25]], "relaxed_in": "r²SCAN", "starting_structure": "a calculated one from the Materials Project"}, "ground_state": {"method": "r²SCAN", "program": "dft", "energy_above_hull_meV_per_atom": 0, "magnetic_order": "none"}, "notes_on_the_results": {"notes": ["The plasma frequency is 5.97 eV along c, 4.85 along a and 4.15 along b, with a root mean square of 5.04.", "The resistivity times λ is 12.4 × 10⁻¹⁶ Ω m² along c, 18.4 along a and 21.9 along b, with a harmonic mean of 16.6."]}, "run_times": {"this_property": ["r²SCAN single point with band energies (6 atoms, 270 k-points, bands at 88 k-points): 8 s on 4 vCPUs (AMD EPYC).", "r²SCAN single point with band energies, 4 runs (6 atoms, 270 k-points): from 4 s (bands at 240 k-points) to 12 s (bands at 320 k-points) on 16 vCPUs, summing to 32 s.", "BoltzTraP2, band interpolation and Boltzmann transport, 3 runs (6 atoms, 4 bands): from 6 s (88 irreducible k-points) to 8 s (572 irreducible k-points) on 4 vCPUs (Intel Xeon), summing to 21 s.", "Together these used 10 vCPU-minutes."]}}